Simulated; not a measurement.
{"formula": "ZrAgGa", "space_group": "P-62m", "property": "orbital make-up of the electronic states", "method": {"name": "r²SCAN, with Löwdin's projections of the states", "program": "our DFT code", "known_error": "In our tests on 61 crystals, our DFT code and VASP agreed within 0.05 eV on a centre and 1 point on a share nine times in ten, but another choice of orbitals often changes a share by 10 to 60% of itself, and typically moves a centre by 0.1 eV, or by 0.3 for an early metal's d and 0.7 for a metal's p."}, "notes": ["Our DFT code projects the states on free atoms' orbitals, made orthogonal by Löwdin's method, and our own script averages over energy, so counts and shares are approximate.", "A shell's centre is the mean energy of the middle 80% of its filled states, over all its element's atoms, and its marks are the means around their 10% and 90% points. Its count includes its share of the bonds, so a formally empty shell has one too.", "Energies are from the Fermi level, and states are counted down to −12 eV, or −17 for Zr 4d, Ga 4s and Ga 4p. A shell may have gaps between its marks, so its centre is a mean and needn't be a level. Weight in a distant band can pull a mark far out, and the centre too.", "Densities of states are of both spins, and are converged to about 5%, except beside narrow peaks and in dips. Those at the Fermi level are averaged over about 0.1 eV, so beside a steep edge they take in its tail.", "The rest of the states lies in shells that aren't named, such as most elements' outer s, or in no orbital, as between the atoms. Most metals' empty p shells aren't projected on, so their neighbours' counts and shares take in part of that weight."], "structure": {"cell": {"a": 6.862, "c": 4.022}, "sites": [["Zr", "3f", 0.4231, 0, 0], ["Ag", "3g", 0.7501, 0, 0.5], ["Ga", "1a", 0, 0, 0], ["Ga", "2d", "1/3", "2/3", 0.5]], "relaxed_in": "r²SCAN", "starting_structure": "a calculated one from the Alexandria database"}, "values": {"filled_shells": {"Zr 4d": {"electrons_per_atom": 3.0, "centre_eV": -1.93, "lower_mark_eV": -6.0, "upper_mark_eV": -0.4}, "Ag 4d": {"electrons_per_atom": 9.7, "centre_eV": -5.43, "lower_mark_eV": -6.3, "upper_mark_eV": -4.3}, "Ga 4s": {"electrons_per_atom": 1.2, "centre_eV": -6.9, "lower_mark_eV": -8.5, "upper_mark_eV": -2.7}, "Ga 4p": {"electrons_per_atom": 2.7, "centre_eV": -2.56, "lower_mark_eV": -5.9, "upper_mark_eV": -0.6}}, "states_at_the_fermi_level_per_eV_per_atom": 0.28, "mean_states_per_eV_per_atom_in_ranges_from_the_fermi_level": {"−1.5 to 0 eV": 0.63, "−0.3 to 0 eV": 0.32, "0 to 0.3 eV": 0.32, "0 to 1.5 eV": 0.6}, "shares_at_the_fermi_level_percent": {"Zr 4d": 69, "Ga 4p": 21, "Ag 4d": 4, "the rest": 5}, "states_at_the_fermi_level_per_eV_per_atom_of_its_element": {"Zr 4d": 0.57, "Ag 4d": 0.035, "Ga 4s": 0.003, "Ga 4p": 0.18}}, "ground_state": {"method": "r²SCAN", "program": "our DFT code", "energy_above_hull_meV_per_atom": 75, "magnetic_order": "none"}, "notes_on_the_results": {"notes": ["Within 1.5 eV of the Fermi level the density of states, per eV and atom and averaged over about 0.1 eV, is highest (0.97) at −1.15 eV. It stays above half of that from −2.12 to −0.28 eV, which reaches beyond those 1.5 eV. Within 1.5 eV of the Fermi level it is lowest (0.27) at +0.05 eV."]}, "run_times": {"this_property": ["Our DFT code, r²SCAN single point with density of states (9 atoms, 324 k-points, 1,936-point k-mesh for the density of states): 84 s on 4 vCPUs (AMD EPYC)."]}}